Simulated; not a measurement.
{"material": "a (110) superlattice of rock-salt MgO and BeO, with 3 and 1 planes of cations in turn, stress-free", "wanted": "its permittivity, soft modes and gap, as a capacitor's dielectric", "series": ["a (hkl) superlattice of rock-salt MgO and BeO, with 3 and 1 planes of cations in turn, stress-free: the layers' plane changes", "a (110) superlattice of rock-salt MgO and BeO, stress-free: the number of planes of each changes", "a (110) superlattice of rock-salt MgO and another oxide, with 3 and 1 planes of cations in turn, stress-free: that oxide changes"], "method": "Plane-wave PAW DFT in VASP 6.6.1 (a patched build, r10), at 0 K and without spin, in a neutral periodic cell, Mg₆Be₂O₈. It has a cutoff of 600 eV, mostly the GW potentials, a correction for Pulay stress, and 24 k-points, moved a quarter of a step off Γ. The learned potential PET-MAD searched for distortions from 34 shaken starts, and PBEsol relaxed its lowest minimum. Each functional relaxed the atoms and the lattice itself, and went on downhill wherever a vibration at Γ was unstable, alone or with a strain, whose stiffness was taken from the learned potential. So only distortions with this cell's period were tried. PBEsol then relaxed the cell again from the lowest minimum of at least eight more searches, each four times as long as the first and from another seed. None ended in another form of this phase that was clearly lower. Lower forms may remain. Force constants are by central differences: along all 45 directions in PBEsol, and along the soft and polar ones (7 in r²SCAN+rVV10 and 6 in the LDA) in the others, with PBEsol's between the rest. Optical permittivities and Born charges are by perturbation theory, which VASP doesn't have for meta-GGAs. So each permittivity that is labelled r²SCAN+rVV10 has that functional's structure and forces, but PBEsol's optical part and Born charges on that structure. For fields of 1 MV/cm, the atoms are relaxed at fixed strain under the field's forces on their zero-field Born charges, with the symmetry that the field leaves. Gaps are on a finer mesh through Γ. A hybrid's is for the r²SCAN+rVV10 structure, as PBEsol's gap there plus the hybrid's change from it on a coarse mesh. The dielectric-dependent hybrid is PBE0 with its share of exact exchange set to 1 over PBEsol's mean optical permittivity there.", "definitions": "Permittivities are relative and at fixed strain, for one domain with classical ions at 0 K, and have no part from moving walls, hopping defects or carriers. a, b and c are the conventional axes of the ideal rock-salt structure, as this cell deforms them. Where it shears them, values along a, b and c are along the three perpendicular directions that lie nearest to them. A mean is a third of the trace. A numerical range is for every force constant being 0.1 eV/Å² stiffer or softer, and a permittivity is given as over a value where a direction that carries a dipole is too flat to resolve. The permittivity between two fields is the change in electric displacement over the change in field, each applied to the relaxed cell. An axis's soft mode is the lowest transverse vibration that gives at least a tenth of the ions' permittivity along it, or else the one that gives most. Where several give about a tenth, a slight change in the forces can change which that is. A negative frequency is an imaginary one. A polar distortion is one that allows a polarisation which the ions on their ideal sites wouldn't, and may be only a dopant's off-centring. Shifts are from the nearest ideal sites, less the anions' mean shift. Their polarisation has no part from the electrons, and includes that of the atoms that move around a dopant or vacancy, which isn't ferroelectricity. Space groups hold within 0.012 Å, and coordinations are Hoppe's effective ones. A cell's framework is the bonds of the cations on Mg's sites, up to 1.3 times each one's mean length. The cell counts as its phase while it keeps most of the ideal framework's bonds, gains few others, and keeps roughly its shape, so it may be tilted, distorted, or rebuilt around a dopant.", "known_errors": ["Against measurements, where the first method is judged by marks that were set beforehand. In these checks alone, a cell with any polar distortion counts as having a 1/ε of 0, since none of the measured crystals is ferroelectric.", "1/ε of rock-salt oxides at room temperature, in r²SCAN+rVV10, PBEsol and the LDA: 4 values are off by a mean 20%, 32% and 29%, or with signs −18%, −32% and −27% (mark 20%). That passes.", "1/ε between undoped oxides or their axes, in r²SCAN+rVV10, PBEsol and the LDA: 20 changes are off by 23%, 24% and 26% of their mean size (mark 50%); the sign is right in 20, 20 and 20 of 20 (mark 80%). That passes. Scored again afterwards, with each polar cell's own permittivity: 20 changes are off by 24%, 26% and 26% of their mean size; the sign is right in 20, 19 and 20 of 20.", "The permittivity in a field has no check against measurements for such oxides.", "Undoped oxides' soft modes at room temperature, in r²SCAN+rVV10, PBEsol and the LDA: 11 values are off by a mean 17%, 27% and 15%, or with signs −14%, −27% and −9% (mark 15%). That misses.", "Undoped oxides' lattice constants at room temperature, in r²SCAN+rVV10, PBEsol and the LDA: 12 values are off by a mean 0.2%, 0.3% and 1.2%, or with signs −0.2%, −0.3% and −1.2% (mark 0.5%). That passes.", "Undoped oxides' optical permittivity, which for the first method is PBEsol's on its structure, in r²SCAN+rVV10, PBEsol and the LDA: 7 values are off by a mean 15%, 16% and 15%, or with signs 15%, 16% and 15% (mark 10%). That misses.", "Undoped oxides' gaps, mostly optical ones, in HSE06, the dielectric-dependent hybrid, r²SCAN+rVV10, PBEsol and the LDA: 18 values are off by a mean 8%, 6%, 29%, 42% and 40%, or with signs −2.6%, 3.0%, −29%, −42% and −40% (mark 10%); 11 changes are off by 38%, 20%, 38%, 48% and 43% of their mean size (mark 50%); the sign is right in 10, 11, 10, 9 and 10 of 11 (mark 80%). That passes.", "No superlattice has a check against measurements.", "Measured films of about Mg₁₃Be₃O₁₆ have a permittivity of 18 (Lee and others), nearly twice MgO's, which this method misses: r²SCAN+rVV10 gives about 9.6, against MgO's 9.5.", "A finer k-mesh moved a soft mode's force constant by up to 0.1 eV/Å² in rutile, anatase and SrTiO₃, which is about 3% of a permittivity of 100, and 30% of one of 1,000. Equivalent axes can differ by as much. Four cases were repeated whole on finer meshes, which moved their gaps by under 1%.", "In the first 63 repeats in Quantum ESPRESSO, with other potentials, PBEsol's 1/ε differed by a median 3%. Soft crystals differed more: KTaO₃'s permittivity was about 330 here and 2,500 there, and BaO's 109 and 75.", "The learned potential slightly favours polar forms. Of the first 135 cells that were searched again from another seed, two ended lower, by 1 and 4 meV per formula unit. "], "static_permittivity_normal_to_the_layers": {"r²SCAN+rVV10": 8.09, "PBEsol": 8.48, "LDA": 8.06}, "static_permittivity_along_a_b_c": {"r²SCAN+rVV10": [8.51, 8.51, 10.0], "PBEsol": [8.98, 8.98, 10.7], "LDA": [8.6, 8.6, 9.95]}, "mean_static_permittivity": {"r²SCAN+rVV10": 9.01, "PBEsol": 9.54, "LDA": 9.05}, "principal_static_permittivities": {"r²SCAN+rVV10": [8.09, 8.59, 10.4], "PBEsol": [8.48, 9.06, 11.1], "LDA": [8.06, 8.6, 10.5]}, "optical_permittivity_along_a_b_c": {"PBEsol on the r²SCAN+rVV10 structure": [3.14, 3.14, 3.16], "PBEsol": [3.16, 3.16, 3.17], "LDA": [3.11, 3.11, 3.12]}, "normal to the layers": {"static_permittivity's_numerical_range": {"r²SCAN+rVV10": [8.05, 8.13], "PBEsol": [8.44, 8.53], "LDA": [8.02, 8.1]}, "permittivity_between_fields_of_±1_MV_per_cm": {"r²SCAN+rVV10": 8.09, "PBEsol": 8.49, "LDA": 8.05}, "polarisation_gained_in_each_field_uC_per_cm2": {"r²SCAN+rVV10": [0.63, 0.63], "PBEsol": [0.66, 0.66], "LDA": [0.62, 0.62]}, "energy_stored_in_each_field_J_per_cm3": {"r²SCAN+rVV10": [0.31, 0.31], "PBEsol": [0.33, 0.33], "LDA": [0.31, 0.31]}}, "soft_mode_along_a_b_c_per_cm": {"r²SCAN+rVV10": [438, 438, 310], "PBEsol": [383, 383, 293], "LDA": [400, 400, 302]}, "its_share_of_the_ions'_permittivity": {"r²SCAN+rVV10": [0.21, 0.21, 0.13], "PBEsol": [0.11, 0.11, 0.15], "LDA": [0.16, 0.16, 0.15]}, "the_cell's_lowest_and_highest_optical_vibration_per_cm": {"PBEsol": [215, 903]}, "gap_eV": {"r²SCAN+rVV10": 5.66, "PBEsol": 4.63, "LDA": 4.98, "HSE06": 6.63, "dielectric-dependent hybrid": 8.07}, "dielectric-dependent_hybrid's_share_of_exact_exchange": 0.318, "space_group": {"r²SCAN+rVV10": "Pm, with a polar distortion", "PBEsol": "Pm, with a polar distortion", "LDA": "Pm, with a polar distortion"}, "a_b_c_A": {"r²SCAN+rVV10": [4.117, 4.117, 4.243], "PBEsol": [4.136, 4.136, 4.266], "LDA": [4.091, 4.091, 4.206]}, "angles_deg": {"r²SCAN+rVV10": [91.6, 88.4, 91.5], "PBEsol": [91.5, 88.5, 91.5], "LDA": [91.5, 88.5, 91.4]}, "volume_per_formula_unit_A3": {"r²SCAN+rVV10": 17.96, "PBEsol": 18.23, "LDA": 17.58}, "mean_polar_shift_of_Mg_along_a_b_c_A": {"r²SCAN+rVV10": [0.029, -0.029, 0.119], "PBEsol": [0.03, -0.03, 0.121], "LDA": [0.029, -0.029, 0.113]}, "polarisation_of_the_ions'_shifts_by_formal_charges_uC_per_cm2": {"r²SCAN+rVV10": 54.4, "PBEsol": 53.7, "LDA": 53.3}, "what_explains_them_in_r²SCAN+rVV10": {"by_element": {"Mg": {"mean_bond_A": 2.084, "shortest_bond_A": 2.026, "coordination": 5.9, "largest_shift_A": 0.16, "mean_PBEsol_born_charge_along_a_b_c_e": [1.97, 1.97, 2.0]}, "Be": {"mean_bond_A": 1.583, "shortest_bond_A": 1.575, "coordination": 3.0, "largest_shift_A": 0.91, "mean_PBEsol_born_charge_along_a_b_c_e": [1.84, 1.84, 1.7]}, "O": {"largest_shift_A": 0.23, "mean_PBEsol_born_charge_along_a_b_c_e": [-1.94, -1.94, -1.92]}}, "framework's_bonds": {"ideal": 48, "lost": 6, "new": 0}, "valence_edge": {"over_the_mean_potential_at_the_oxygen_cores_eV": 121.39, "elements'_shares": {"O": 0.97}}, "conduction_edge": {"over_the_mean_potential_at_the_oxygen_cores_eV": 127.05, "elements'_shares": {"O": 0.51, "Mg": 0.33, "Be": 0.16}}}, "changes": {"from": "rock-salt MgO, stress-free", "1000 over the mean static permittivity": {"r²SCAN+rVV10": 5.3, "PBEsol": 5.7, "LDA": 4.2, "methods_agree_on_the_sign": "yes"}, "the gap, in eV": {"r²SCAN+rVV10": -0.09, "PBEsol": -0.02, "LDA": -0.06, "HSE06": -0.03, "dielectric-dependent hybrid": -0.04, "methods_agree_on_the_sign": "too close to tell"}}, "wholly_in_r²SCAN+rVV10": {"method": "The same structure and force constants, with r²SCAN+rVV10's own optical permittivity and Born charges, from finite fields on a k-mesh of their own. In tests in PBEsol, such meshes made the optical permittivity 2 to 3% too low.", "static_permittivity_along_a_b_c": [8.26, 8.26, 9.77], "optical_permittivity_along_a_b_c": [2.91, 2.91, 2.93]}, "r²SCAN+rVV10_structure": {"cell_A": [[0.057, -0.057, 4.242], [4.062, 4.062, 0.0], [-4.171, 4.171, -0.113]], "fractional_positions": {"Mg": "0.0075 0.9975 0.5056; 0.4988 0.2500 0.7761; 0.0075 0.9975 0.0056; 0.4988 0.2500 0.2761; 0.0075 0.5025 0.0056; 0.0075 0.5025 0.5056", "Be": "0.5799 0.7500 0.6367; 0.5799 0.7500 0.1367", "O": "0.4888 0.9940 0.5318; 0.9977 0.2500 0.7657; 0.4888 0.5060 0.0318; 0.9977 0.2500 0.2657; 0.4888 0.9940 0.0318; 0.9311 0.7500 0.2468; 0.9311 0.7500 0.7468; 0.4888 0.5060 0.5318"}}, "run_times": ["a search with the learned potential PET-MAD, 3 runs (8 to 16 atoms): 26 to 45 s each on 16 vCPUs (AMD EPYC).", "PBEsol relaxation in VASP, 8 runs (8 to 16 atoms): 9 to 79 s each on 16 vCPUs (AMD EPYC, Intel Xeon).", "PBEsol forces on displaced atoms in VASP, 3 runs (16 atoms): 86 to 378 s each on 16 vCPUs (AMD EPYC, Intel Xeon).", "r²SCAN+rVV10 relaxation in VASP, 3 runs (8 to 16 atoms): 57 to 439 s each on 16 vCPUs (AMD EPYC, Intel Xeon).", "PBEsol permittivity and Born charges by perturbation theory in VASP, 3 runs (16 atoms): 111 to 184 s each on 16 vCPUs (AMD EPYC, Intel Xeon).", "r²SCAN+rVV10 forces on displaced atoms in VASP, 5 runs (16 atoms): 205 to 397 s each on 16 vCPUs (AMD EPYC, Intel Xeon).", "r²SCAN+rVV10 relaxation under constant forces in VASP (16 atoms): 196 s on 16 vCPUs (Intel Xeon).", "PBEsol relaxation under constant forces in VASP (16 atoms): 39 s on 16 vCPUs (Intel Xeon).", "LDA relaxation in VASP, 3 runs (8 to 16 atoms): 5 to 54 s each on 16 vCPUs (AMD EPYC, Intel Xeon).", "LDA forces on displaced atoms in VASP, 3 runs (16 atoms): 38 to 161 s each on 16 vCPUs (AMD EPYC, Intel Xeon).", "LDA permittivity and Born charges by perturbation theory in VASP (16 atoms): 116 s on 16 vCPUs (AMD EPYC).", "LDA relaxation under constant forces in VASP (16 atoms): 50 s on 16 vCPUs (AMD EPYC).", "a search with the learned potential PET-MAD, 8 runs (16 atoms): 47 to 84 s each on 32 vCPUs (AMD EPYC, Intel Xeon).", "r²SCAN+rVV10 levels on a fine mesh in VASP (16 atoms): 126 s on 16 vCPUs (AMD EPYC).", "PBEsol levels on a fine mesh in VASP, 4 runs (8 to 16 atoms): 25 to 93 s each on 16 vCPUs (AMD EPYC, Intel Xeon).", "LDA levels on a fine mesh in VASP (16 atoms): 58 s on 16 vCPUs (AMD EPYC).", "HSE06 single point in VASP, 3 runs (8 to 16 atoms): 30 to 140 s each on 32 vCPUs (AMD EPYC).", "dielectric-dependent hybrid single point in VASP (16 atoms): 67 s on 32 vCPUs (AMD EPYC).", "r²SCAN+rVV10 permittivity and Born charges in finite fields in VASP (16 atoms): 286 s on 32 vCPUs (AMD EPYC)."]}